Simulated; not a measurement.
{"formula": "Zr8Fe3Cu", "space_group": "C222", "property": "magnetocrystalline anisotropy and orbital moments", "method": {"name": "r²SCAN with spin–orbit coupling, in the projected form, by second variation, summed by tetrahedra", "program": "dft", "known_error": "On 20 ferromagnetic metals in our tests, given their measured structures and orders, it had the measured easy direction for 16 and the anisotropy constant within a factor of two for 10, but another order can reverse its sign. r²SCAN has no unique form for spins that can tilt. On 60 random magnets with small cells, in the DFT code but with smearing, older PAW data and coarser k-meshes, the spin–orbit part in its multicollinear form, which we trust less, differed from the projected form's by a median of 21%, and had the other sign for 6. In the projected form, second variation came within 10% of self-consistent runs for 56 of the 58 of those that had both."}, "notes": ["The anisotropy field is 2K/M, the magnetic hardness is √(K/μ₀M²), and the bound on the energy product is for a coercivity as large as that field.", "The anisotropy is for 0 K, and includes the dipolar energy. We haven't tested the orbital moments against measurements.", "An element's sites are numbered as they come in the structure.", "The remaining notes are on the crystal's structure and ground state.", "r²SCAN puts the magnetic metals Cr, Fe and Co too low in energy beside many of their compounds, so one that has been made can seem unstable, most of all where that element is among its competing phases.", "r²SCAN can give a metal moments that are too large, or that the real one lacks, and can choose the wrong order."], "structure": {"cell": {"a": 5.286, "b": 9.329, "c": 9.275}, "sites": [["Zr", "4k", 0.25, 0.25, 0.5845], ["Zr", "4k", 0.25, 0.25, 0.9133], ["Zr", "8l", 0.2477, 0.4144, 0.2481], ["Fe", "2a", 0, 0, 0], ["Fe", "2b", 0, 0.5, 0], ["Fe", "2c", 0.5, 0, 0.5], ["Cu", "2d", 0, 0, 0.5]], "relaxed_in": "r²SCAN", "starting_structure": "a calculated one, made by putting other elements into a structure from the Materials Project or the Crystallography Open Database and relaxing it with the learned potential PET-OMat"}, "values": {"anisotropy_constant_MJ_per_m3": 0.082, "anisotropy_energy_meV_per_magnetic_atom": 0.039, "easy_axis": "b", "hard_axis": "a", "direction_is_clear_of_the_k_point_error": true, "anisotropy_field_T": 0.95, "magnetic_hardness_parameter": 1.48, "bound_on_the_energy_product_kJ_per_m3": 9, "spin_magnetisation_T": 0.22, "orbital_moments_μB": {"spins along b": {"Zr1": 0.003, "Zr2": -0.002, "Zr3": -0.011, "Fe1": 0.043, "Fe2": 0.04, "Fe3": 0.042, "Cu": -0.002}, "spins along c": {"Zr1": -0.006, "Zr2": -0.012, "Zr3": 0.0, "Fe1": 0.042, "Fe2": 0.043, "Fe3": 0.042, "Cu": -0.003}}}, "ground_state": {"method": "r²SCAN", "program": "dft", "energy_above_hull_meV_per_atom": 93, "magnetic_order": "ferromagnetic"}, "notes_on_the_results": {"notes": ["Spin–orbit coupling is added to the collinear state by second variation. In r²SCAN the spin moments within atomic spheres are Zr1 −0.08, Zr2 −0.21, Zr3 −0.17, Fe1 2.25, Fe2 2.25, Fe3 2.30 μB.", "The easiest direction is b. Spins along c cost 0.0389 meV per magnetic atom more, and along a, the hardest, 0.3651. The barrier between the first two is K = 0.082 MJ/m³, to within about 0.037 from the k-points and how they are summed.", "In meV per magnetic atom, the energy along c less that along b is made of +0.0139 from spin–orbit coupling in second variation with smearing, +0.0232 from removing the smearing and +0.0018 from the dipolar fields between the atoms (without a sample's shape). Half the change in each element's spin–orbit energy is Zr +0.0293, Fe −0.0047, Cu −0.0114. That splits what two elements cause together equally between them, and would add up to the first part if second order were exact. The shares leave out what removing the smearing adds, so they are at best a rough guide to which element causes the anisotropy.", "Orbital moments are means over a site's atoms, projected on orthogonalised (Löwdin) atomic orbitals, in second variation, and positive where parallel to the atom's spin.", "The dipolar part is summed over the spin density of the run without spin–orbit coupling. It leaves out each atom's field on itself, taking an atom to be all the points that lie nearest to it. With touching spheres as the atoms, it would be +0.0020 meV per magnetic atom, in place of +0.0018.", "In its projected form, r²SCAN sees the spin density only along the direction that is being tested, so a tilt of the spins away from that direction has no exchange field.", "The finest k-mesh has 1,568 points. The directions' energies are summed on it by tetrahedra, which have no smearing but converge more slowly with the k-mesh. The density, the spin and orbital moments and the elements' shares have a Gaussian smearing of 0.1 eV. The PAW data and the cutoff, of 561 eV, are the defaults of the DFT code."]}, "run_times": {"this_property": ["r²SCAN single point (12 atoms, 196 k-points, spin-polarised): 77 s on 8 vCPUs (Intel Xeon).", "NumPy and SciPy, dipolar sum over the spin density: 7 s on 8 vCPUs (Intel Xeon).", "r²SCAN single point with force-theorem magnetic anisotropy, continued from the converged state (12 atoms, 196 k-points, 1,568-point k-mesh for the non-self-consistent bands, spin-polarised): 8.1 min on 8 vCPUs (Intel Xeon).", "Together these used 76 vCPU-minutes."]}}